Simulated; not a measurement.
{"formula": "Ti2S3", "space_group": "C2/m", "property": "relaxed structure and formation energy", "method": {"name": "r²SCAN", "program": "dft", "known_error": "On compounds other than oxides and halides in our tests, it missed measured formation enthalpies by 0.06 eV per atom and volumes by 1.6% on average. Its competing phases and elements may have used any of our builds. Put on one zero, their energies agreed within 0.13 meV per atom in nine of ten, but about one magnetic run in fifty ended in another state."}, "notes": ["A learned potential took the relaxation's first steps, and DFT finished it. No distortion of lower symmetry was looked for, except any that an order of spins or orbitals brings, so the crystal may be unstable against one.", "The hull is built from a list of measured and predicted phases of these elements, in the same method. Most of those were relaxed by a learned potential and then loosely by DFT, which in a few left the potential's cell as it was.", "In our tests the cohesive energies of 22 transition metals missed by 0.4 eV per atom on average, and a compound carries its elements' errors in proportion.", "The states at the Fermi level are averaged over about 0.1 eV.", "A label such as Ti1 counts that element's sites, in the structure's order.", "The formation energy is relative to ω-Ti (lower in r²SCAN than its usual form) and orthorhombic S₈.", "The relaxed crystal is itself among the listed phases, one from the Materials Project."], "caution": "Some of these results are doubtful; see the notes after them.", "values": {"formation_energy_eV_per_atom": -1.619, "energy_above_hull_meV_per_atom": 22, "cohesive_energy_eV_per_atom": 5.27, "band_gap_eV": 0.0, "states_at_fermi_level_per_eV_per_atom": 0.51, "unenhanced_sommerfeld_coefficient_mJ_per_K2_per_mol_of_atoms": 1.2, "density_g_per_cm3": 3.65, "volume_Å3_per_atom": 17.48, "magnetic_order": "antiferromagnetic", "kind_of_order_is_decided_in_this_method": false, "net_moment_μB_per_formula_unit": 0.0, "dimensions_of_bonding": 3, "is_polar": false, "nearest_neighbours_Å": {"Ti–S": 2.4}, "neighbours": {"Ti1": "6 S (2 at 2.43 and 4 at 2.46 Å) [TiS₆ octahedron]", "Ti2": "6 S (4 at 2.43 and 2 at 2.45 Å) [TiS₆ octahedron]", "Ti3": "6 S (2 at 2.40, 2 at 2.47 and 2 at 2.48 Å) [TiS₆ octahedron, angles 87 to 94°]", "S1": "4 Ti (1 at 2.43, 1 at 2.45 and 2 at 2.48 Å)", "S2": "4 Ti at 2.40 to 2.47 Å"}, "shortest_distances_of_other_pairs_Å": {"Ti–Ti": 3.36}, "lowest_mixture_of_other_formulas": [{"formula": "Ti5S8", "space_group": "C2/m", "share_of_atoms": 0.65, "formation_energy_eV_per_atom": -1.606, "structure_is_from": "the Materials Project"}, {"formula": "Ti3S4", "space_group": "P6_3/m", "share_of_atoms": 0.35, "formation_energy_eV_per_atom": -1.663, "structure_is_by_analogy": true}], "energy_above_that_mixture_meV_per_atom": 7}, "measured": ["Measured on Ti2S3 (hexagonal): density 3.56 g/cm³.", "Measured on Ti2S3 (cubic, Fd-3m): density 3.584 g/cm³.", "Measured on Ti2S3 (phase not stated): density 3.71 g/cm³."], "structure": {"cell": {"a": 5.955, "b": 10.313, "c": 6.026, "beta": 109.14}, "sites": [["Ti", "2a", 0, 0, 0], ["Ti", "2d", 0, 0.5, 0.5], ["Ti", "4g", 0, 0.3257, 0], ["S", "4i", 0.2526, 0, 0.7553], ["S", "8j", 0.2498, 0.333, 0.7437]], "relaxed_in": "r²SCAN", "before_relaxation": {"source": "a calculated one from the Materials Project", "space_group": "C2/m", "cell": {"a": 5.952, "b": 10.293, "c": 6.037, "beta": 109.17}, "sites": [["Ti", "2a", 0, 0, 0], ["Ti", "2d", 0, 0.5, 0.5], ["Ti", "4g", 0, 0.327, 0], ["S", "4i", 0.2512, 0, 0.7538], ["S", "8j", 0.2497, 0.3326, 0.7442]]}}, "notes_on_the_results": {"notes": ["Through their 6 S, Ti1 and Ti3 each share edges with 8 Ti, and corners with 2 Ti (Ti–S–Ti 177 to 179°). Through its 6 S, Ti2 shares edges with 6 Ti, and corners with 6 Ti (Ti–S–Ti 177 to 179°).", "The crystal lies 22 meV per atom above another structure of this formula, one built by analogy with a form of Hf₂Se₃, in space group Cc. That structure has a formation energy of −1.641 eV per atom and 17.5 Å³ per atom, and is listed with 20 atoms in its primitive cell. On its own mesh of k-points, that structure's gap is zero in r²SCAN (a full calculation may find another magnetic order, and a gap that differs by about 1 eV).", "The magnetic order is undecided, since the lowest states are too close to rank with confidence. Only some starts reach its moments, and DFT often gives such a metal moments that the real one lacks, so this one's may not be real."]}, "run_times": {"relaxation_and_ground_state": ["The learned potential PET-MAD, first guess at the structure, which DFT may not use (10 atoms): 10 s on 4 vCPUs (Intel Xeon).", "r²SCAN single point, 3 runs (10 atoms): from 9 s (192 k-points, light settings) to 19 s (60 k-points, spin-polarised) on 4 vCPUs (AMD EPYC), summing to 38 s.", "r²SCAN single point, 12 runs: from 5 s (10 atoms, 192 k-points, spin-polarised, light settings) to 36 s (20 atoms, 324 k-points, spin-polarised) on 16 vCPUs, summing to 2.6 min.", "r²SCAN relaxation, 4 runs: from 12 s (10 atoms, 648 k-points, 3 steps) to 64 s (20 atoms, 324 k-points, spin-polarised, 4 steps) on 16 vCPUs, summing to 2.0 min.", "r²SCAN single point with band energies (20 atoms, 324 k-points, bands at 220 k-points, spin-polarised): 2.6 min on 16 vCPUs (Intel Xeon).", "Together these used 2.0 vCPU-hours."]}}